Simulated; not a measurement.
{"step": "Al(CH3CH(CH2)CH3)3Cl* → Al(CH3CH(CH2)CH3)2Cl* + CH3CH(CH2)CH3*", "abbreviations": {"CH3CH(CH2)CH3": "isobutyl, C4H9"}, "face": "NiAl(110)", "about": "Part of a network of reactions for the thermal atomic layer deposition of NiAl on itself. The slab was cut from the crystal at rev-vdW-DF2's lattice (a = 2.881 Å), and is 6.2 Å thick, with its lowest 50% of atoms held and Al and Ni outermost. In rev-vdW-DF2 it had the lowest surface energy of 8 endings of 5 low-index faces that aren't polar, each in its smallest cell, at chemical potentials midway between those of the film's equilibria with its two neighbouring solids. In rev-vdW-DF2's tests of this slab with Cl, CO and an adatom, a finer k-mesh than the energies' moved an energy of adsorption by up to 0.02 eV (1.2%), a wider cell (where the site was the same) by 0.01 eV (1.1%), and more held layers by 0.04 eV (2.9%), where the percentages are of those energies' mean size.", "method": "Plane-wave PAW DFT in our DFT code. rev-vdW-DF2 made the structures and vibrations, from starts that learned potentials proposed, and r²SCAN+rVV10, optB88-vdW and RPBE are single points on those structures. optB88-vdW is close kin to rev-vdW-DF2, so their agreement shows little, and RPBE has no dispersion, so it binds large fragments too weakly. A star marks what is adsorbed. Each fragment is alone in its cell on a clean face, where a film that grows is crowded and rough. Energies are electronic, with no zero-point energy unless they say so. The slab is Al56Ni56, with its lowest 56 atoms held, in a cell of 1.64 nm² by 27.5 Å, with a dipole correction. Its k-mesh is 2×2 shifted for structures and 3×3 for energies, which are extrapolated from a Gaussian smearing of 0.2 eV. Each energy had a search for lower electronic states. rev-vdW-DF2's also tested for a magnet, and the other methods have spin only where it found one. Wavenumbers are with the slab held still, so by the reduced mass the stretch of a bond to one of its atoms is too low, by up to about half where that atom is much the lighter. Reactants and products are each at their lowest found, and apart, from runs that aren't among those timed here. Atoms count as bonded within 1.22 times the sum of their covalent radii plus 0.1 Å, and hollows of different stacking aren't told apart.", "search": "The learned potential PET-MAD began 18 scans and 40 guesses with the bonds half made, and refined the lowest, which it also tried at 24 other places. Another learned potential climbed from 32 copies of the lowest tops. DFT tried 4 of the lowest paths, and a lower one may exist. Moves between sites and conformers are taken to be faster than the step. One calculator jumped between all these structures, which is the likely cause of any warning on its trajectory's energy.", "known_errors": ["Against 15 barriers of small molecules on Ru, Rh, Ir and NiAl, derived from measurements (three are those of functionals that match molecular beams, one of them RPBE), the mean absolute error was 0.41 eV (46% of the mean size) in rev-vdW-DF2, 0.50 (55%) in r²SCAN+rVV10, 0.35 (39%) in optB88-vdW and 0.16 (18%) in RPBE. On average rev-vdW-DF2 put the 7 from the gas 0.56 eV (77%) too low, the 5 splittings on the surface 0.29 eV (31%) too low and the 3 recombinations 0.28 eV (22%) too high. In rev-vdW-DF2, 29 differences between them of over 0.2 eV (0.87 on average) were 58% off, and 86% had the right sign. So rev-vdW-DF2 missed our pass mark (0.2 eV and 25%, with differences under 50% off and 85% right in sign). RPBE met it. Trends between faces are barely tested. No measured case had a halogen, a precursor or a large ligand, or was on Mo or a silicide.", "In all 26 whole reactions that were checked against tabulated enthalpies (of metal halides, carbonyls and RuO₄), all four methods put the way from the gaseous precursor to the film too far uphill, by a mean 1.6 to 1.9 eV a molecule (47% to 57% of the mean size). Their spread doesn't show this error, and how it's shared among the steps is unknown.", "A random 162 steps were searched again on PET-MAD alone, about three times as hard and from another seed. In rev-vdW-DF2 its top was over 0.1 eV lower (about 14% of a typical barrier) in 24, and that much higher in 11. Only 10 of the lower ones were converged saddles that lead to the products, and those were at most 0.5 eV lower.", "As a test of the program alone, VASP made r²SCAN+rVV10 single points on the same structures for 1099 steps of smaller fragments without spin. Its barriers differed from our DFT code's by a mean 0.004 eV (0.6% of their mean size), and by at most 0.03."], "outcome": "On the lowest proposed path DFT couldn't converge this step's saddle, so the barrier is only an estimate, which may be too high or too low. The top is no stationary point: DFT relaxed it with its reacting coordinates held where PET-MAD's path was highest, and with springs on any other bond within the adsorbate that was about to part. Its distances from the slab were held too, as a first relaxation slid away from that point or was otherwise unsound. ", "reaction_energy_eV": {"rev-vdW-DF2": -0.55, "r²SCAN+rVV10": -0.67, "optB88-vdW": -0.4, "RPBE": -0.46, "range": "0.27 eV, 52% of their mean size (0.27 eV without RPBE)", "signs": "agree"}, "in_rev-vdW-DF2": {"apart": {"Al(CH3CH(CH2)CH3)3Cl*": "C to 1 Al; Cl to 1 Al", "Al(CH3CH(CH2)CH3)2Cl*": "Al to 1 Al and 1 Ni; Cl to 1 Al", "CH3CH(CH2)CH3*": "C to 1 Al and 1 Ni"}, "at_the_top": {"bonds_to_the_slab_Å": {"C28–Al(s)": [2.09]}, "own_bonds_Å": {"Al1–C2": 1.97, "C2–C5": 1.54, "C5–C7": 1.53, "C5–C11": 1.53, "Al1–C15": 1.96, "C15–C18": 1.54, "C18–C20": 1.53, "C18–C24": 1.53, "C28–C31": 1.54, "C31–C33": 1.53, "C31–C37": 1.52, "Al1–Cl41": 2.16}, "bader_charge_e": -0.78, "bader_charges_e": {"Al1": 2.22, "C2": -0.7, "C5": 0.09, "C7": 0.01, "C11": 0.02, "C15": -0.7, "C18": 0.08, "C20": 0.01, "C24": 0.02, "C28": -0.62, "C31": 0.07, "C33": 0.02, "C37": 0.01, "Cl41": -0.83}, "work_function_eV": {"clean": 4.87, "with_it": 4.35}, "largest_move_of_a_slab_atom_Å": 0.13, "wavenumbers_cm-1": "22i 6 19 28 37 49 55 62 79 89 98 105 112 117 119 134 160 164 166 198 229 233 238 241 250 271 297 312 337 364 371 377 393 406 433 493 509 565 577 615 655 661 789 800 804 876 896 898 919 930 934 938 943 950 980 992 1002 1016 1037 1053 1104 1145 1145 1160 1163 1166 1171 1182 1187 1241 1294 1302 1304 1310 1322 1343 1345 1348 1352 1363 1363 1367 1377 1387 1420 1424 1426 1434 1435 1439 1442 1446 1446 1452 1455 1457 2548 2645 2843 2860 2875 2884 2890 2910 2915 2918 2920 2924 2929 2933 2936 2971 2975 2976 2977 2981 2989 2992 2995 2999 3001 3005 3007"}}, "notes": ["Whatever has over nine atoms other than H is in a wider cell than the rest. Each energy is taken against its own cell's clean slab.", "Another path has a saddle in rev-vdW-DF2, at +0.65 eV from this top."], "run_times": ["a search for a fragment's poses with the learned potential PET-MAD (153 atoms): 1,533 s on 16 vCPUs (Intel Xeon).", "a search for a step's saddles with the learned potential PET-MAD (153 atoms): 2,500 s on 16 vCPUs (AMD EPYC).", "rev-vdW-DF2 search for a saddle and its ends in our DFT code, with the learned potential PET-MAD choosing the steps, 3 runs (153 atoms): 374 to 9,655 s each on 16 vCPUs (AMD EPYC, Intel Xeon).", "rev-vdW-DF2 relaxation of a slab in our DFT code (112 atoms): 39 s on 16 vCPUs (AMD EPYC).", "rev-vdW-DF2 single point on a slab in our DFT code, with a search for lower electronic states, 3 runs (112 to 153 atoms): 33 to 517 s each on 16 vCPUs (AMD EPYC).", "r²SCAN+rVV10 single point on a slab in our DFT code, with a search for lower electronic states, 2 runs (112 to 153 atoms): 213 to 493 s each on 16 vCPUs (AMD EPYC, Intel Xeon).", "optB88-vdW single point on a slab in our DFT code, with a search for lower electronic states, 2 runs (112 to 153 atoms): 73 to 329 s each on 16 vCPUs (AMD EPYC, Intel Xeon).", "RPBE single point on a slab in our DFT code, with a search for lower electronic states, 2 runs (112 to 153 atoms): 48 to 94 s each on 16 vCPUs (AMD EPYC).", "searches for saddles and their ends with a learned potential, and not DFT (153 atoms): 28 s on one shared H100.", "rev-vdW-DF2 relaxation of a held top in our DFT code, with the learned potential PET-MAD choosing the steps, 2 runs (153 atoms): 156 to 375 s each on 16 vCPUs (AMD EPYC, Intel Xeon).", "rev-vdW-DF2 force constants of an adsorbate by finite differences in our DFT code, 7 runs (153 atoms): 999 to 3,850 s each on 16 vCPUs (AMD EPYC, Intel Xeon)."]}